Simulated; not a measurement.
{"formula": "ErYO2(OH)2", "space_group": "Pm", "property": "Bader charges", "method": {"name": "r²SCAN, with Bader's analysis of the density", "program": "our DFT code", "known_error": "In our tests on ten compounds of lanthanides with 4f in the core, our DFT code's charge on the lanthanide was 0.03 to 0.08 e higher than VASP's, and no other element's differed by more."}, "notes": ["Sites are numbered by element in the order of the structure's list, and are given only where an element's atoms differ by 0.05 e or more.", "A Bader charge is not an oxidation state: in a salt it's usually smaller, and in an alloy it also counts how the atoms share the space.", "Our own script averages the atoms' charges, and gives any maximum of the density on a bond between two like atoms of a non-metal or metalloid to those atoms.", "The remaining notes are on the crystal's structure and ground state.", "Er is calculated as trivalent, with its 4f electrons held in the core, so their moment and levels are left out. Its PAW file is pslibrary's, regenerated with an added f projector that was set by agreement with VASP.", "The gap in r²SCAN is usually too narrow, but the 4f levels that are left out, above all Pr's and Tb's, can really lie inside a wide gap, and make the real one narrower still."], "values": {"mean_charges_e": {"Er": 2.2, "Y": 2.24, "O": -1.39, "H": 0.56}, "charges_of_unlike_sites_e": {"O1": -1.34, "O2": -1.44, "O3": -1.44, "O4": -1.34}, "mean_basin_volumes_Å3": {"Er": 12.7, "Y": 12.4, "O": 14.1, "H": 2.5}}, "structure": {"cell": {"a": 4.28, "b": 3.608, "c": 5.923, "beta": 109.04}, "sites": [["Er", "1a", 0, 0, 0], ["Y", "1b", 0.3354, 0.5, 0.6222], ["O", "1a", 0.4149, 0, 0.3697], ["O", "1a", 0.4355, 0, 0.8658], ["O", "1b", 0.9028, 0.5, 0.763], ["O", "1b", 0.9151, 0.5, 0.246], ["H", "1a", 0.6443, 0, 0.3813], ["H", "1b", 0.6824, 0.5, 0.2241]], "relaxed_in": "r²SCAN", "starting_structure": "a calculated one from the Open Quantum Materials Database"}, "ground_state": {"method": "r²SCAN", "program": "our DFT code", "energy_above_hull_meV_per_atom": 1, "magnetic_order_without_4f_moments": "none"}, "run_times": {"this_property": ["Our DFT code, r²SCAN single point with Bader charges (8 atoms, 440 k-points): 17 s on 4 vCPUs (Intel Xeon)."]}}